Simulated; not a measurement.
{"formula": "Ba4As", "space_group": "Cm", "property": "relaxed structure and formation energy", "method": {"name": "r²SCAN+rVV10", "program": "dft", "known_error": "On crystals of molecules or chains in our tests, it missed measured formation enthalpies by 0.07 eV per atom and volumes by 3% on average. Its competing phases and elements may have used any of our builds. Put on one zero, their energies agreed within 0.13 meV per atom in nine of ten, but about one magnetic run in fifty ended in another state."}, "notes": ["A learned potential took the relaxation's first steps, and DFT finished it. No distortion of lower symmetry was looked for, except any that an order of spins or orbitals brings, so the crystal may be unstable against one.", "The hull is built from a list of measured and predicted phases of these elements, in the same method. Most of those were relaxed by a learned potential and then loosely by DFT, which in a few left the potential's cell as it was.", "The states at the Fermi level are averaged over about 0.1 eV.", "A label such as Ba1 counts that element's sites, in the structure's order.", "The crystal's structure is within 0.1 Å of space group C2/m.", "The formation energy is relative to bcc Ba and grey As.", "Our list of phases has no other structure of this formula, so none was compared."], "caution": "Some of these results are doubtful; see the notes after them.", "structure": {"cell": {"a": 15.514, "b": 4.198, "c": 9.669, "beta": 127.54}, "sites": [["Ba", "2a", 0, 0, 0], ["Ba", "2a", 0.0562, 0, 0.5895], ["Ba", "2a", 0.2408, 0, 0.4749], ["Ba", "2a", 0.8154, 0, 0.1119], ["As", "2a", 0.5282, 0, 0.2951]], "relaxed_in": "r²SCAN+rVV10", "before_relaxation": {"source": "a calculated one from the Alexandria database", "space_group": "I4/m", "cell": {"a": 11.007, "c": 4.234}, "sites": [["Ba", "8h", 0.2638, 0.4462, 0], ["As", "2a", 0, 0, 0]]}}, "values": {"formation_energy_eV_per_atom": -0.638, "energy_above_hull_meV_per_atom": 50, "cohesive_energy_eV_per_atom": 3.03, "band_gap_eV": 0.0, "states_at_fermi_level_per_eV_per_atom": 0.41, "unenhanced_sommerfeld_coefficient_mJ_per_K2_per_mol_of_atoms": 0.96, "density_g_per_cm3": 4.15, "volume_Å3_per_atom": 49.94, "magnetic_order": "ferromagnetic", "kind_of_order_is_decided_in_this_method": false, "net_moment_μB_per_formula_unit": 0.87, "dimensions_of_bonding": 1, "is_polar": false, "nearest_neighbours_Å": {"Ba–As": 3.35}, "neighbours": {"Ba1": "2 As at 3.35 Å (78° apart)", "Ba2": "2 As at 3.35 Å (78° apart)", "Ba3": "2 As at 3.36 Å (77° apart)", "Ba4": "2 As at 3.36 Å (77° apart)", "As": "8 Ba (4 at 3.35 and 4 at 3.36 Å) [AsBa₈ cube]"}, "shortest_distances_of_other_pairs_Å": {"Ba–Ba": 3.63}, "lowest_mixture_of_other_formulas": [{"formula": "Ba5As3", "space_group": "P6_3/mcm", "share_of_atoms": 0.533, "formation_energy_eV_per_atom": -1.288, "structure_is_from": "the Materials Project"}, {"formula": "Ba", "share_of_atoms": 0.467}], "energy_above_that_mixture_meV_per_atom": 50}, "notes_on_the_results": {"notes": ["Its moments are too faint for the states to be ranked, so the kind of order isn't decided.", "The crystal's relaxation moved far from the starting structure.", "The crystal's relaxation began in space group I4/m with 5 atoms in the primitive cell, and didn't keep that symmetry.", "The strongest bonds, judged by their lengths, form chains, and the shortest contact between those is Ba–Ba at 4.55 Å.", "DFT often gives a metal weak moments that the real one lacks, so this one's may not be real.", "The Ba–Ba contact of 4.55 Å isn't counted as a bond, but is at most 5% longer than the bonds in Ba metal, so the crystal's bonding may well be three-dimensional after all."]}, "run_times": {"relaxation_and_ground_state": ["The learned potential PET-MAD, first guess at the structure, which DFT may not use (5 atoms): 11 s on 4 vCPUs (AMD EPYC).", "r²SCAN+rVV10 single point, 7 runs (5 atoms): from 6 s (160 k-points, light settings) to 21 s (192 k-points, spin-polarised, light settings) on 4 vCPUs, summing to 96 s.", "r²SCAN+rVV10 single point, 10 runs (spin-polarised, light settings): from 8 s (10 atoms, 80 k-points) to 25 s (10 atoms, 96 k-points) on 16 vCPUs (AMD EPYC), summing to 2.4 min.", "r²SCAN+rVV10 relaxation, 5 runs (5 atoms): from 6 s (375 k-points, 3 steps) to 98 s (160 k-points, spin-polarised, 11 steps) on 16 vCPUs (AMD EPYC), summing to 3.5 min.", "r²SCAN+rVV10 single point with band energies (5 atoms, 375 k-points, bands at 236 k-points, spin-polarised): 35 s on 16 vCPUs (AMD EPYC).", "Together these used 1.8 vCPU-hours."]}}